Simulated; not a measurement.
{"formula": "MgS", "space_group": "F-43m", "property": "the gap in a hybrid that is tuned to an exact condition in this crystal", "method": {"name": "an optimally tuned hybrid, starting from the crystal as relaxed in r²SCAN", "program": "Our DFT code; Quantum ESPRESSO 7.5 and the patched development version 8.0dev_s227 for the tuning; Wannier90 4.0.3", "run_in": "an optimally tuned hybrid", "in_general": "It is a PBE-based variant of Wing et al.'s hybrid (arXiv:2012.03278). Exact exchange has a share 1/ε∞ at long range. At short range it is tuned until removing an electron from a valence Wannier function costs its level's depth. Elements beyond Ni bring spin–orbit coupling. On 16 simple solids' measured cells, ours missed measured gaps by 0.13 eV on average, 0.4 at worst, allowing for omitted zero-point motion. Quantum ESPRESSO gives the energies, Wannier90 the function, pydefect the images' term and our DFT code the bands. Our own scripts find the share and the function's level and spread, and take spin–orbit coupling and off-mesh edges from a simpler hybrid.", "caveats": ["With r²SCAN's permittivity in place of a hybrid's, this version's gaps lay 0.1 eV under the published method's on average in 16 solids, and 0.3 eV under at most."]}, "notes": ["The crystal as relaxed in r²SCAN was calculated, with no atom moved, in a hybrid based on PBE whose share of exact exchange changes smoothly with the distance between electrons, from one value to another, and is half-way at 1.3 Å. That distance, set by a range parameter of 0.2 per bohr, is held fixed. Quantum ESPRESSO and Wannier90 tuned the share, and our DFT code gave the bands.", "The share at short range was tuned on a Wannier function of the topmost isolated valence bands (3 per formula unit), the one whose mean level was highest in a first trial. Its centre is at S, and its spread is 1.89 Å²."], "values": {"band_gap_by_the_optimally_tuned_hybrid_in_eV": 5.74, "excess_of_the_least_direct_gap_over_the_band_gap_by_the_optimally_tuned_hybrid_in_eV": 0, "tuned_share_of_exact_exchange_at_short_range_in_%": 40.4, "spread_of_the_Wannier_function_that_it's_tuned_on_in_Å²": 1.89}, "structure": {"cell": {"a": 5.663}, "sites": [["Mg", "4a", 0, 0, 0], ["S", "4c", 0.25, 0.25, 0.25]], "relaxed_in": "r²SCAN", "starting_structure": "a calculated one from the Open Quantum Materials Database"}, "notes_on_the_results": {"notes": ["At long range the share is 26.6%, the inverse of the electronic permittivity, which by perturbation theory in r²SCAN is 3.76.", "In exact theory, taking an electron out of the highest filled level costs just that level's depth. A solid's bands are too spread out to show whether a hybrid obeys this, so it is asked of the function. In a cell of 32 atoms, with 0.62 eV added for the hole's periodic images, taking the electron out cost 0.20 eV more than the depth at a share of 31%, and 0.03 eV more than the depth at a share of 39%. A straight line through those gives the tuned share, 40.4%. An error of a tenth in the images' term would move that by 2.9 points.", "Band gap in the tuned hybrid, without spin–orbit coupling: 5.74 eV, direct, at Γ."]}, "run_times": {"this_calculation": ["Our DFT code, r²SCAN DFPT permittivity and Born charges with their ground state (2 atoms, 6×6×6 k-mesh, further k-points of its own for the field's response): 6 s on 4 vCPUs (Intel Xeon Platinum 8488C).", "pydefect, image-charge correction: 2 s on 4 vCPUs (AMD EPYC).", "Our DFT code, PBE-based global hybrid single point with band energies (2 atoms, 5×5×5 k-mesh, bands at 3 k-points): 23 s on 16 vCPUs (AMD EPYC).", "Our DFT code, range-separated hybrid single point (2 atoms, 5×5×5 k-mesh): 6 s on 16 vCPUs (AMD EPYC)."]}}